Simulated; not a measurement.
{"formula": "Y2PdGe3", "space_group": "Fmmm", "property": "optical response and colour of a metal", "method": {"name": "r²SCAN", "program": "dft", "known_error": "In our tests on 21 metals, its reflectance near 633 nm missed the measured one by 4 percentage points in the median, but by 19 to 28 in copper, TiN and AuAl₂, and in an earlier test by 38 in VN."}, "notes": ["The spectrum is that of independent particles, without local fields or spin–orbit coupling. The free electrons' damping isn't calculated, but taken as 0.1 eV. The transitions between bands are smeared by 0.1 eV, and their lifetimes, which would smooth peaks and dips, are left out.", "A reflectance is a flat surface's at normal incidence, and the colour is that of its mirror reflection in daylight. They and ε are means over polarisations. The film is free-standing and has that mean ε, and the sunlight is AM1.5G. The sphere is far smaller than the wavelength, and a value for a range is a mean over photon energy.", "The lowest plasmon is taken as the first energy at which ε₁ rises through zero with an ε₂ under 2, or under 5 if that zero is sharp. The strongest peak of energy loss can lie far higher. Over 8 eV ε₁ often grazes zero, so the plasmon can be many eV wide, and another zero could have counted. Its energy hasn't been tested against measurement."], "structure": {"cell": {"a": 8.15, "b": 8.379, "c": 14.51}, "sites": [["Y", "8f", 0.25, 0.25, 0.25], ["Y", "8g", 0.246, 0, 0], ["Pd", "8i", 0, 0, 0.3329], ["Ge", "8i", 0, 0, 0.1673], ["Ge", "16m", 0, 0.2468, 0.4162]], "relaxed_in": "r²SCAN", "starting_structure": "a calculated one from the Alexandria database"}, "values": {"unscreened_plasma_energy_of_free_electrons_eV": 3.23, "least_unscreened_plasma_energy_over_polarisations_eV": 2.85, "polarisation_of_plasmon_and_onset": "along b", "lowest_plasmon_eV": 15.35, "interband_onset_eV": null, "reflectance_percent": {"450 nm": 48, "550 nm": 51, "633 nm": 50, "650 nm": 50}, "permittivity_at_633_nm": {"ε1": 5.2, "ε2": 23}, "interband_ε2": {"0.5 eV": 23, "0.75 eV": 20, "1 eV": 14, "1.25 eV": 14, "1.5 eV": 19, "2 eV": 22, "3 eV": 16, "5 eV": 8.4}, "colour_CIELAB": {"L*": 76, "a*": 0, "b*": 2, "C*": 2}, "sunlight_absorbed_by_an_opaque_piece_percent": 50, "daylight_through_a_10_nm_film_percent": 23, "width_of_hyperbolic_range_eV": 0.0, "absorption_of_a_small_sphere_in_water_um2_per_um3": {"400 to 700 nm": 13, "700 to 1350 nm": 4.9}, "mean_interband_ε2_from_800_to_2500_nm": 17}, "ground_state": {"method": "r²SCAN", "program": "dft", "energy_above_hull_meV_per_atom": 2, "magnetic_order": "none"}, "notes_on_the_results": {"notes": ["The free electrons' plasma energy is 3.23 eV (2.8 along a, 3.5 along b and 3.3 along c). The plasmon is given for light polarised along b, where the crystal conducts best. That polarisation's ε₁ first rises through zero at 0.78 eV, but with an ε₂ of 20 that is too damped to count as a plasmon. The lowest zero that is sharp, or has little loss, is the plasmon at 15.35 eV.", "Up to 8 eV, the mean ε₂ of the transitions between bands has a local peak of 25 at 1.8 eV. For light polarised along b, the ε₂ of the transitions between bands is already over 1 at 0.3 eV, the lowest energy that is looked at, so no onset is given. A clear window, in which it stays under 1 just above the plasmon, is looked for only where the plasmon lies under 5 eV.", "At 633 nm, by axis, ε is 7.4 + 9.8i along a, 4.8 + 30i along b and 3.5 + 28i along c. Depending on the polarisation, it reflects 36% along a, 58% along b and 57% along c, a contrast of 22 points.", "The absorption of a small sphere of it in water has no strong, clear peak between 0.5 and 5 eV, but rises to 56 μm² per μm³ by 5 eV. The sphere's plasmon needs ε₁ near −3.5 and a small ε₂.", "From 4.37 eV to 6.53 eV, ε₁ is negative for one polarisation and positive for another, and that is the widest of several such stretches. But to count as hyperbolic it has to be larger in size than ε₂ in both, and no such range is 0.05 eV wide. Within that stretch it comes nearest at 5.76 eV, where ε is 2.0 + 6.6i along a, −3.2 + 8.7i along b and −3.4 + 7.2i along c."]}, "run_times": {"this_property": ["r²SCAN single point with independent-particle optics (12 atoms, 243 k-points, 184 bands, k·p interpolation between the k-points): 2.4 min on 4 vCPUs (AMD EPYC)."]}}